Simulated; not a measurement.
{"formula": "Li3Tl", "space_group": "Fm-3m", "property": "orbital make-up of the electronic states", "method": {"name": "r²SCAN, with Löwdin's projections of the states", "program": "our DFT code", "known_error": "In our tests on 61 crystals, our DFT code and VASP agreed within 0.05 eV on a centre and 1 point on a share nine times in ten, but another choice of orbitals often changes a share by 10 to 60% of itself, and typically moves a centre by 0.1 eV, or by 0.3 for an early metal's d and 0.7 for a metal's p."}, "notes": ["Our DFT code projects the states on free atoms' orbitals, made orthogonal by Löwdin's method, and our own script averages over energy, so counts and shares are approximate.", "A shell's centre is the mean energy of the middle 80% of its filled states, over all its element's atoms, and its marks are the means around their 10% and 90% points. Its count includes its share of the bonds, so a formally empty shell has one too.", "Energies are from the Fermi level, and states are counted down to −17 eV. A shell may have gaps between its marks, so its centre is a mean and needn't be a level. Weight in a distant band can pull a mark far out, and the centre too.", "Densities of states are of both spins, and are converged to about 5%, except beside narrow peaks and in dips. Those at the Fermi level are averaged over about 0.1 eV, so beside a steep edge they take in its tail.", "The rest of the states lies in shells that aren't named, such as most elements' outer s, or in no orbital, as between the atoms. Most metals' empty p shells aren't projected on, so their neighbours' counts and shares take in part of that weight.", "These states are calculated without spin–orbit coupling, which would split Tl 6p."], "structure": {"cell": {"a": 6.64}, "sites": [["Li", "4a", 0, 0, 0], ["Li", "8c", 0.25, 0.25, 0.25], ["Tl", "4b", 0.5, 0.5, 0.5]], "relaxed_in": "r²SCAN", "starting_structure": "a measured one from the Crystallography Open Database"}, "values": {"filled_shells": {"Tl 6s": {"electrons_per_atom": 1.6, "centre_eV": -6.69, "lower_mark_eV": -7.3, "upper_mark_eV": -4.1}, "Tl 6p": {"electrons_per_atom": 3.0, "centre_eV": -1.27, "lower_mark_eV": -2.4, "upper_mark_eV": -0.2}}, "states_at_the_fermi_level_per_eV_per_atom": 0.36, "mean_states_per_eV_per_atom_in_ranges_from_the_fermi_level": {"−1.5 to 0 eV": 0.38, "−0.3 to 0 eV": 0.39, "0 to 0.3 eV": 0.35, "0 to 1.5 eV": 0.27}, "shares_at_the_fermi_level_percent": {"Tl 6p": 80, "Tl 6s": 3, "the rest": 18}, "states_at_the_fermi_level_per_eV_per_atom_of_its_element": {"Tl 6s": 0.037, "Tl 6p": 1.16}}, "ground_state": {"method": "r²SCAN", "program": "our DFT code", "energy_above_hull_meV_per_atom": 0, "magnetic_order": "none"}, "notes_on_the_results": {"notes": ["Within 1.5 eV of the Fermi level the density of states, per eV and atom and averaged over about 0.1 eV, is highest (0.46) at −0.75 eV. It stays above half of that from −1.73 to +1.18 eV, which reaches beyond those 1.5 eV. Within 1.5 eV of the Fermi level it is lowest (0.16) at the upper end of that range."]}, "run_times": {"this_property": ["Our DFT code, r²SCAN single point with density of states (4 atoms, 9×9×9 k-mesh, 17×17×17 k-mesh for the density of states): 6 s on 4 vCPUs (AMD EPYC)."]}}